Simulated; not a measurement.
{"formula": "C6H5AgN2S", "space_group": "P2_12_12_1", "property": "band gap under pressure", "method": {"name": "r²SCAN+rVV10, from cells of slightly less and more volume with the shape and atoms relaxed, at 0 K", "program": "dft", "known_error": "In our tests of r²SCAN on nine mostly stiff crystals without moments, the gap's dE/d ln V was on average 1.0 eV from the measured one and its dE/dP 7 meV per GPa, though a soft crystal's error per GPa can be many times that."}, "notes": ["Its molecules, chains or layers are only weakly bound to one another, so the modulus, and any slope per GPa, is rough.", "The remaining notes are on the crystal's structure and ground state.", "r²SCAN+rVV10 puts Cu's and Ag's filled d levels too high, so such a compound's gap is typically 0.6 to 1.1 eV too narrow, and can close."], "caution": "Some of these results are doubtful; see the notes after them.", "values": {"gap_slope_with_pressure_meV_per_GPa": -62.2, "gap_slope_with_log_volume_eV": 0.74, "least_direct_gap_slope_with_log_volume_eV": 0.23, "hydrostatic_bulk_modulus_GPa": 11.9}, "structure": {"cell": {"a": 3.853, "b": 10.868, "c": 17.495}, "sites": [["Ag", "4a", 0.1868, 0.22, 0.2719], ["C", "4a", 0.1061, 0.9101, 0.4469], ["C", "4a", 0.1018, 0.9796, 0.3803], ["C", "4a", 0.1126, 0.9215, 0.0091], ["C", "4a", 0.1274, 0.8584, 0.9403], ["C", "4a", 0.212, 0.4825, 0.8127], ["C", "4a", 0.2511, 0.9603, 0.5124], ["N", "4a", 0.2148, 0.5901, 0.8094], ["N", "4a", 0.2315, 0.0939, 0.3769], ["H", "4a", -0.0041, 0.8183, 0.4467], ["H", "4a", -0.0106, 0.9438, 0.3279], ["H", "4a", -0.0038, 0.8796, 0.0591], ["H", "4a", 0.0231, 0.766, 0.9349], ["H", "4a", 0.2575, 0.9087, 0.5654], ["S", "4a", 0.2066, 0.3316, 0.8208]], "relaxed_in": "r²SCAN+rVV10", "starting_structure": "a measured one from the Crystallography Open Database"}, "ground_state": {"method": "r²SCAN+rVV10", "program": "dft", "energy_above_hull_meV_per_atom": 253, "band_gap_eV": 2.55, "magnetic_order": "none"}, "notes_on_the_results": {"notes": ["With 2% less and more volume (steps of 0.02 in ln V), and the shape and atoms relaxed, the pressure changes by +0.25 and −0.22 GPa, which is a bulk modulus of 11.9 GPa. Each 1% of volume changes a by 0.58%, b by 0.25% and c by 0.17%.", "The r²SCAN+rVV10 gap changes by −15 meV when squeezed and by +14 meV when stretched, so dE/d ln V is 0.74 eV and dE/dP is −62.2 meV per GPa.", "The least direct gap changes by −5 meV when squeezed and by +5 meV when stretched, so its dE/d ln V is 0.23 eV and its dE/dP is −19.4 meV per GPa.", "Its elastic constants didn't settle whether the structure is mechanically stable, and these results are for it with its symmetry kept.", "A slope of under 1 eV in the volume is within the method's error, so even its sign is unsure.", "The remaining notes are on the crystal's structure and ground state.", "Its volume ends 7% smaller than in the measured structure from which it began. The calculation leaves out thermal and zero-point expansion."]}, "run_times": {"this_property": ["r²SCAN+rVV10 relaxation in a fixed cell, 6 runs (60 atoms, 60 k-points): from 34 s (1 step) to 2.8 min (10 steps) on 16 vCPUs (AMD EPYC), summing to 9.6 min.", "r²SCAN+rVV10 single point with band energies, 3 runs (60 atoms, 16 k-points): from 32 s (bands at 22 k-points) to 46 s (bands at 51 k-points) on 16 vCPUs (AMD EPYC), summing to 2.0 min.", "Together these used 3.1 vCPU-hours."]}}